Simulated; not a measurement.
{"formula": "CmPtAs", "space_group": "P-6m2", "property": "relaxed structure and formation energy", "method": {"name": "r²SCAN", "program": "dft", "known_error": "On compounds of Pa to Cm in our tests, with or without rVV10, it missed over 50 measured formation enthalpies by 0.07 to 0.08 eV per atom and 147 volumes by 2.2% on average."}, "notes": ["DFT took every step of the relaxation. No distortion of lower symmetry was looked for, except any that an order of spins or orbitals brings, so the crystal may be unstable against one.", "The values with spin–orbit coupling rest on a further run, with no atom moved and the spins started along c. All the others leave it out. With Pa to Cm we haven't tested the coupling's effect on the formation energy against measurement, and it can differ much between functionals and between programs.", "The hull is built from a list of measured and predicted phases of these elements, in the same method. Most of those were relaxed by a learned potential and then loosely by DFT, which in a few left the potential's cell as it was.", "In our tests the cohesive energies of 22 transition metals missed by 0.4 eV per atom on average, and a compound carries its elements' errors in proportion.", "In our tests the cohesive energies of Th to Cm missed by up to 1 eV per atom.", "The density takes Cm's mass number as 247.", "The states at the Fermi level are averaged over about 0.1 eV.", "Nearly all the compounds of Cm from which the hull is built are copies of like elements' compounds, so a missing competing phase is likelier than usual.", "Curium has no stable isotope, so this crystal is radioactive.", "r²SCAN can choose the wrong magnetic order in a metal."], "values": {"formation_energy_eV_per_atom": -1.268, "energy_above_hull_meV_per_atom": 10, "cohesive_energy_eV_per_atom": 5.38, "band_gap_eV": 0.0, "states_at_fermi_level_per_eV_per_atom": 0.26, "unenhanced_sommerfeld_coefficient_mJ_per_K2_per_mol_of_atoms": 0.61, "density_g_per_cm3": 13.53, "volume_Å3_per_atom": 21.15, "magnetic_order": "ferromagnetic", "kind_of_order_is_decided_in_this_method": true, "net_moment_μB_per_formula_unit": 7.13, "formation_energy_with_spin_orbit_eV_per_atom": -1.234, "band_gap_with_spin_orbit_eV": 0.0, "states_at_fermi_level_with_spin_orbit_per_eV_per_atom": 0.27, "dimensions_of_bonding": 3, "is_polar": false, "nearest_neighbours_Å": {"Pt–As": 2.48, "Cm–Pt": 3.18}, "neighbours": {"Cm": "6 Pt at 3.18 Å and 6 As at 3.18 Å [CmAs₆ trigonal prism]", "Pt": "3 As at 2.48 Å and 6 Cm at 3.18 Å [PtAs₃ trigonal plane]", "As": "3 Pt at 2.48 Å and 6 Cm at 3.18 Å"}, "shortest_distances_of_other_pairs_Å": {"Cm–Cm": 3.97, "Pt–Pt": 3.97}, "lowest_mixture_of_other_formulas": [{"formula": "Cm2PtAs2", "space_group": "P6_3/mmc", "share_of_atoms": 0.722, "formation_energy_eV_per_atom": -1.391, "structure_is_by_analogy": true}, {"formula": "Cm2Pt8As", "space_group": "Amm2", "share_of_atoms": 0.244, "formation_energy_eV_per_atom": -0.833, "structure_is_by_analogy": true}, {"formula": "PtAs2", "space_group": "Pa-3", "share_of_atoms": 0.033, "formation_energy_eV_per_atom": -0.592, "structure_is_from": "the Materials Project"}], "energy_above_that_mixture_meV_per_atom": -40}, "structure": {"cell": {"a": 4.297, "c": 3.969}, "sites": [["Cm", "1a", 0, 0, 0], ["Pt", "1d", "1/3", "2/3", 0.5], ["As", "1f", "2/3", "1/3", 0.5]], "relaxed_in": "r²SCAN", "before_relaxation": {"source": "a calculated one, made by putting other elements into a structure from the Materials Project or the Crystallography Open Database, with its cell estimated from like compounds, by learned potentials and a fit to DFT's volumes", "space_group": "P-6m2", "cell": {"a": 4.252, "c": 4.036}, "sites": [["Cm", "1a", 0, 0, 0], ["Pt", "1d", "1/3", "2/3", 0.5], ["As", "1f", "2/3", "1/3", 0.5]]}}, "notes_on_the_results": {"notes": ["Through its 6 As, Cm shares faces with 2 Cm, edges with 6 Cm and 6 Pt, and corners with 12 Cm (Cm–As–Cm 134°) and 6 Pt. Through its 3 As, Pt shares edges with 6 Cm, and corners with 6 Cm and 6 Pt (Pt–As–Pt 120°).", "The formation energy is relative to antiferromagnetic distorted double hcp Cm, fcc Pt and black As (not its usual form).", "The crystal lies 10 meV per atom above another structure of this formula, one built by analogy with a form of SmPtAs, in space group P6_3/mmc. That structure has a formation energy of −1.277 eV per atom and 21.0 Å³ per atom, and is listed with 12 atoms in its primitive cell. On its own mesh of k-points, that structure's gap is zero in r²SCAN (a full calculation may find another magnetic order, and a gap that differs by about 1 eV).", "The relaxed crystal is itself among the listed phases, one built by analogy with a form of SmPtP."]}, "run_times": {"relaxation_and_ground_state": ["r²SCAN single point, 7 runs (spin-polarised): from 20 s (3 atoms, 162 k-points) to 61 s (3 atoms, 1,440 k-points, light settings) on 4 vCPUs (Intel Xeon), summing to 4.6 min.", "r²SCAN single point, 4 runs (spin-polarised): from 49 s (12 atoms, 360 k-points, light settings) to 6.6 min (12 atoms, 1,536 k-points) on 16 vCPUs (Intel Xeon), summing to 12 min.", "r²SCAN relaxation (3 atoms, 9×9×9 k-mesh, spin-polarised, 5 steps): 2.5 min on 4 vCPUs (Intel Xeon).", "r²SCAN relaxation, 4 runs (spin-polarised, 5 steps): from 78 s (6 atoms, 320 k-points) to 4.3 min (3 atoms, 6,144 k-points) on 16 vCPUs (Intel Xeon), summing to 9.7 min.", "r²SCAN single point with band energies (3 atoms, 6,144 k-points, bands at 263 k-points, spin-polarised): 56 s on 16 vCPUs (Intel Xeon).", "r²SCAN single point with density of states (3 atoms, 2,940 k-points, spin-polarised): 95 s on 4 vCPUs (Intel Xeon).", "r²SCAN+SOC single point with density of states (3 atoms, 2,940 k-points): 2.5 min on 16 vCPUs (Intel Xeon).", "Together these used 7.2 vCPU-hours."]}}